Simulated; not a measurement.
{"formula": "Au3InGaSb", "space_group": "P2_1/m", "property": "orbital make-up of the electronic states", "method": {"name": "r²SCAN, with Löwdin's projections of the states", "program": "our DFT code", "known_error": "In our tests on 61 crystals, our DFT code and VASP agreed within 0.05 eV on a centre and 1 point on a share nine times in ten, but another choice of orbitals often changes a share by 10 to 60% of itself, and typically moves a centre by 0.1 eV, or by 0.3 for an early metal's d and 0.7 for a metal's p."}, "notes": ["Our DFT code projects the states on free atoms' orbitals, made orthogonal by Löwdin's method, and our own script averages over energy, so counts and shares are approximate.", "A shell's centre is the mean energy of the middle 80% of its filled states, over all its element's atoms, and its marks are the means around their 10% and 90% points. Its count includes its share of the bonds, so a formally empty shell has one too.", "Energies are from the Fermi level, and states are counted down to −12 eV, or −17 for In 5s, In 5p, Ga 4s, Ga 4p, Sb 5s and Sb 5p. A shell may have gaps between its marks, so its centre is a mean and needn't be a level. Weight in a distant band can pull a mark far out, and the centre too.", "Densities of states are of both spins, and are converged to about 5%, except beside narrow peaks and in dips. Those at the Fermi level are averaged over about 0.1 eV, so beside a steep edge they take in its tail.", "The rest of the states lies in shells that aren't named, such as most elements' outer s, or in no orbital, as between the atoms. Most metals' empty p shells aren't projected on, so their neighbours' counts and shares take in part of that weight.", "These states are calculated without spin–orbit coupling, which would split Au 5d, In 5p and Sb 5p."], "values": {"filled_shells": {"Au 5d": {"electrons_per_atom": 9.6, "centre_eV": -5.1, "lower_mark_eV": -6.4, "upper_mark_eV": -3.6}, "In 5s": {"electrons_per_atom": 1.4, "centre_eV": -5.4, "lower_mark_eV": -8.2, "upper_mark_eV": -1.2}, "In 5p": {"electrons_per_atom": 2.0, "centre_eV": -3.82, "lower_mark_eV": -8.1, "upper_mark_eV": -0.6}, "Ga 4s": {"electrons_per_atom": 1.4, "centre_eV": -6.14, "lower_mark_eV": -9.3, "upper_mark_eV": -1.1}, "Ga 4p": {"electrons_per_atom": 2.0, "centre_eV": -4.34, "lower_mark_eV": null, "upper_mark_eV": -0.8}, "Sb 5s": {"electrons_per_atom": 1.8, "centre_eV": -9.17, "lower_mark_eV": -11.4, "upper_mark_eV": -2.6}, "Sb 5p": {"electrons_per_atom": 3.3, "centre_eV": -3.62, "lower_mark_eV": -7.1, "upper_mark_eV": -0.6}}, "states_at_the_fermi_level_per_eV_per_atom": 0.37, "mean_states_per_eV_per_atom_in_ranges_from_the_fermi_level": {"−1.5 to 0 eV": 0.34, "−0.3 to 0 eV": 0.37, "0 to 0.3 eV": 0.37, "0 to 1.5 eV": 0.38}, "shares_at_the_fermi_level_percent": {"Sb 5p": 26, "In 5p": 17, "Ga 4p": 14, "Au 5d": 13, "Ga 4s": 7, "In 5s": 5, "Sb 5s": 2, "the rest": 15}, "states_at_the_fermi_level_per_eV_per_atom_of_its_element": {"Au 5d": 0.097, "In 5s": 0.1, "In 5p": 0.37, "Ga 4s": 0.16, "Ga 4p": 0.31, "Sb 5s": 0.054, "Sb 5p": 0.57}}, "structure": {"cell": {"a": 7.828, "b": 3.892, "c": 8.144, "beta": 94.62}, "sites": [["Au", "2e", 0.1006, 0.25, 0.2071], ["Au", "2e", 0.3824, 0.25, 0.9306], ["Au", "2e", 0.7361, 0.25, 0.5519], ["In", "2e", 0.4714, 0.25, 0.297], ["Ga", "2e", 0.8287, 0.25, 0.9965], ["Sb", "2e", 0.1368, 0.25, 0.6634]], "relaxed_in": "r²SCAN", "starting_structure": "a calculated one from the Alexandria database"}, "ground_state": {"method": "r²SCAN", "program": "our DFT code", "energy_above_hull_meV_per_atom": 57, "magnetic_order": "none"}, "notes_on_the_results": {"notes": ["Part of Ga 4p lies far down, among the s bands, which pull its lower mark down to −8.8 eV, so that isn't given as a value.", "Within 1.5 eV of the Fermi level the density of states, per eV and atom and averaged over about 0.1 eV, is highest (0.42) at +0.65 eV. Within 1.5 eV of the Fermi level it is lowest (0.30) at −0.55 eV."]}, "run_times": {"this_property": ["Our DFT code, r²SCAN single point with density of states (12 atoms, 225 k-points, 1,224-point k-mesh for the density of states): 56 s on 16 vCPUs (AMD EPYC)."]}}